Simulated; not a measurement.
{"formula": "TiFeP", "space_group": "Pnma", "property": "dilute substitutional solute", "of": {"solute": "Si"}, "method": {"name": "r²SCAN supercell, relaxed in a fixed cell and corrected for its strain", "program": "dft", "known_error": "In pure non-magnetic metals, plain r²SCAN missed 22 measured heats of solution by 0.13 eV on average and up to 0.5, 32 changes of volume by 0.6 Å³ and up to 3.8, with transition metals' the worst, and 18 bindings with a vacancy by 0.07 eV and up to 0.2, and all three heats at saturation were 0.3 to 0.7 eV too high; no compound was checked; no magnet was checked in this functional."}, "notes": ["One atom of Si took the place of one of P or Fe or Ti in an antiferromagnetic supercell of 72 atoms that repeats every 9.4 Å, and the atoms were relaxed in the fixed cell. Each of three unlike sites was calculated.", "The remaining notes are on the crystal's structure and ground state.", "r²SCAN puts the magnetic metals Cr, Fe and Co too low in energy beside many of their compounds, so one that has been made can seem unstable, most of all where that element is among its competing phases.", "r²SCAN can give a metal moments that are too large, or that the real one lacks, and can choose the wrong order."], "structure": {"cell": {"a": 6.115, "b": 3.433, "c": 7.19}, "sites": [["Ti", "4c", 0.0344, 0.25, 0.1691], ["Fe", "4c", 0.1356, 0.25, 0.5634], ["P", "4c", 0.2604, 0.25, 0.8688]], "relaxed_in": "r²SCAN", "starting_structure": "a calculated one from the Materials Project"}, "values": {"replaces": "P", "heat_of_solution_from_its_element_eV": -1.4, "chemical_potential_of_the_replaced_atom_for_that_heat_from_its_element_eV": -2.33, "heat_of_solution_at_saturation_eV": -0.07, "change_of_volume_Å3_per_solute_atom": 2.4}, "ground_state": {"method": "r²SCAN", "program": "dft", "energy_above_hull_meV_per_atom": 16, "magnetic_order": "antiferromagnetic"}, "notes_on_the_results": {"notes": ["Its heat of solution on P is −1.40 eV, counted from Si (space group Fd-3m), so dissolving it gives off heat. That is for the growth of the host that favours the solute most, with a chemical potential, counted from the element at 0 K, of −2.33 eV for P, in equilibrium with solid Ti₇P₄ from the Materials Project and solid TiFe₂ (structure by analogy). The heat would be 1.49 eV on Fe and 2.09 eV on Ti, in the growth that favours each. So those differences needn't be site preferences. The Si prefers the site of P to that of Fe by 3.18 eV where the host is grown poorest in P, the site of P to that of Fe by 2.06 eV where it is poorest in Fe, and the site of P to that of Fe by 1.62 eV where it is poorest in Ti. At saturation the heat on P is −0.07 eV, with chemical potentials, counted from the elements at 0 K, of −0.26 eV for Si and −1.27 eV for P, in equilibrium with solid TiFeSi from the Materials Project. With little or no cost even then, it may dissolve far beyond the dilute limit, or form a compound that isn't listed.", "With the Si on P, relaxing moves the nearest atoms: 4 Fe by 0.03 Å outwards; 5 Ti by 0.02 Å outwards. The Si stays on the site, and as nearest neighbours has 4 Fe at 2.33 to 2.36 Å and 5 Ti at 2.54 to 2.59 Å. By the cell's stress and the host's bulk modulus, each atom of Si would swell the crystal by 2.4 Å³, or 19% of a mean atom's volume. The Si has next to no moment.", "On Fe the Si would change the volume by +0.5 Å³, and has 2 Fe at 2.41 Å, 4 P at 2.41 to 2.44 Å and 4 Ti at 2.70 to 2.74 Å. On Ti it would change the volume by +0.7 Å³, and has 6 Fe at 2.44 to 3.21 Å, 5 P at 2.44 to 2.77 Å and 2 Ti at 2.72 Å.", "No site between the atoms was calculated. Each cell was relaxed again after the Si had been pushed 0.3 Å off its place, so that no symmetry could hold it. That gained no more than 0.02 eV. A lower form may still have been missed. Zero-point motion and the entropy of vibrations are left out.", "The remaining notes are on the crystal's structure and ground state.", "The crystal lies 16 meV per atom above another structure of this formula, one from the Materials Project in space group P-62m."]}, "run_times": {"this_property": ["Choice of a supercell: 2 s on 16 vCPUs (AMD EPYC).", "r²SCAN single point, 6 runs (spin-polarised): from 30 s (12 atoms, 900 k-points) to 8.8 min (72 atoms, 150 k-points) on 16 vCPUs (AMD EPYC), summing to 27 min.", "r²SCAN relaxation in a fixed cell, 9 runs (72 atoms, 3×3×3 k-mesh, spin-polarised): from 2.0 min (4 steps) to 5.0 min (6 steps) on 16 vCPUs (AMD EPYC), summing to 30 min.", "Together these used 15 vCPU-hours.", "Its runs, timed or not, include those on the perfect crystal, but not any shared ones behind its elements' energies and its competing phases."]}}